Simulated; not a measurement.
{"formula": "AgCdCl4", "space_group": "P2_1/c", "property": "refractive index and optical absorption", "method": {"name": "r²SCAN+rVV10 by independent particles, moved to HSE06's gap, without excitons, local fields, phonons or spin–orbit coupling", "program": "dft", "known_error": "We have no test on magnets, and in our tests on 54 other crystals with direct gaps over 1.2 eV, it missed the refractive index measured below the gap by 3% on average."}, "notes": ["The onsets share the error of HSE06's gap. We have no test on such magnets, and in our tests on 44 magnetic insulators of 3d metals HSE06 missed the measured gap by 0.7 eV on average.", "The remaining notes are on the crystal's structure and ground state.", "Without a U, the gap in r²SCAN+rVV10 of a compound with moments on an open d shell can be several times too narrow.", "r²SCAN+rVV10 can choose the wrong magnetic order, or give one to a crystal that really has none."], "caution": "Some of these results are doubtful; see the notes after them.", "structure": {"cell": {"a": 6.466, "b": 3.884, "c": 12.987, "beta": 118.08}, "sites": [["Ag", "2a", 0, 0, 0], ["Cd", "2d", 0.5, 0, 0.5], ["Cl", "4e", 0.2028, 0.0036, 0.8773], ["Cl", "4e", 0.2954, 0.5803, 0.1285]], "relaxed_in": "r²SCAN+rVV10", "starting_structure": "a calculated one from the Alexandria database"}, "values": {"refractive_index_at_long_wavelengths": 2.18, "electronic_permittivity": 4.77, "refractive_index_at_589_nm": 1.88, "refractive_index_at_589_nm_by_polarisation": {"along b": 1.48, "at 55° from c": 1.82, "at 27° from a": 2.55}, "birefringence_at_long_wavelengths": 0.177, "birefringence_at_589_nm": 1.075, "abbe_number": null, "onset_of_direct_absorption_at_1_per_μm_eV": 1.56, "onset_above_band_gap_eV": 0.03, "onset_of_direct_absorption_at_10_per_μm_eV": 1.67, "direct_absorption_at_589_nm_per_μm": 17, "efficiency_of_an_ideal_solar_cell_0.5_μm_thick_by_direct_absorption_percent": 29.1}, "ground_state": {"method": "r²SCAN+rVV10", "program": "dft", "energy_above_hull_meV_per_atom": 17, "magnetic_order": "antiferromagnetic"}, "notes_on_the_results": {"notes": ["Every transition is moved up by 0.96 eV, which makes the least direct gap 1.56 eV, as in HSE06. The band gap in HSE06 is 1.53 eV, and without phonons nothing is absorbed between the two.", "The transition across r²SCAN+rVV10's least direct gap is weak: its Kane energy 2|p|²/m is 0.02 eV, as a mean over polarisations. No transition at that point up to 3.0 eV higher has a mean Kane energy of 1 eV.", "The polarisations' onsets lie close together: their spread, from where one reaches 1 per μm to where all do, is 0.07 eV.", "Up to 9 eV, the mean ε₂, smoothed by 0.1 eV, has peaks of 3.4 at 2.0 eV, 2.9 at 3.3 eV and 3.1 at 7.7 eV.", "Light of 589 nm lies above the direct gap, so the index there is the real part of a complex one, which we haven't tested and which can change fast with the wavelength. The mean index doesn't rise from 656 nm to 486, where it is 2.84 and 2.53, so it has no Abbe number.", "Sunlight (AM1.5G) offers 27.9 mA/cm² above the band gap of 1.53 eV, of which a film 500 nm thick on a mirror, with no reflection at its front, absorbs 25.7. With only the radiative loss of a perfect absorber with that gap, a film's efficiency would be 29.1%. That is as uncertain as the absorption near the edge.", "The shift exceeds the gap that it corrects, so the strength of the absorption near the edge is uncertain. Where that absorption is strong, the index is uncertain too, even at long wavelengths. In a magnet one shift for all transitions is crude, and those within an ion's own shell, which colour many such crystals, are missing. Local fields would lower the index and the absorption most for light polarised perpendicular to its layers. In our tests on four layered semiconductors, that index less the one within the layers was 0.2 to 0.6 too high, so a large birefringence may be half the real one, and a small one many times too small or of the wrong sign."]}, "run_times": {"this_property": ["HSE06 single point with band energies (24 atoms, 18 k-points, bands at 7 k-points, spin-polarised): 54 s on 32 vCPUs (AMD EPYC).", "r²SCAN+rVV10 single point with independent-particle optics (24 atoms, 84 k-points, 42-point k-mesh for the optics, 240 bands, k·p interpolation between the k-points, spin-polarised): 94 s on 16 vCPUs (AMD EPYC).", "r²SCAN+rVV10 single point with independent-particle optics (24 atoms, 84 k-points, 1 k-point for the optics, 36 empty bands, spin-polarised): 53 s on 16 vCPUs (AMD EPYC).", "Together these used 68 vCPU-minutes."]}}